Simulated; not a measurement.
{"formula": "Sc4ZrP5", "space_group": "Immm", "property": "relaxed structure and formation energy", "method": {"name": "r²SCAN", "program": "dft", "known_error": "On compounds other than oxides and halides in our tests, it missed measured formation enthalpies by 0.06 eV per atom and volumes by 1.6% on average. Its competing phases and elements may have used one too. Put on one zero, their energies agreed within 0.13 meV per atom in nine of ten, but about one magnetic run in fifty ended in another state."}, "notes": ["A learned potential took the relaxation's first steps, and DFT finished it. No distortion of lower symmetry was looked for, except any that an order of spins or orbitals brings, so the crystal may be unstable against one.", "The hull is built from a list of measured and predicted phases of these elements, in the same method. Most of those were relaxed by a learned potential and then loosely by DFT, which in a few left the potential's cell as it was.", "In our tests the cohesive energies of 22 transition metals missed by 0.4 eV per atom on average, and a compound carries its elements' errors in proportion.", "The states at the Fermi level are averaged over about 0.1 eV.", "A label such as Sc1 counts that element's sites, in the structure's order.", "The formation energy is relative to hcp Sc (ferromagnetic in r²SCAN, unlike the real metal; the moments lower that metal by about 40 meV per Sc atom), ω-Zr (lower in r²SCAN than its usual form) and black P (measured enthalpies usually start from red P or else from white P, which lies higher).", "Our list of phases has no other structure of this formula, so none was compared."], "values": {"formation_energy_eV_per_atom": -1.681, "energy_above_hull_meV_per_atom": 2, "cohesive_energy_eV_per_atom": 5.55, "band_gap_eV": 0.0, "states_at_fermi_level_per_eV_per_atom": 0.19, "unenhanced_sommerfeld_coefficient_mJ_per_K2_per_mol_of_atoms": 0.44, "density_g_per_cm3": 3.79, "volume_Å3_per_atom": 18.67, "magnetic_order": "none", "dimensions_of_bonding": 3, "is_polar": false, "nearest_neighbours_Å": {"Sc–P": 2.64, "Zr–P": 2.65}, "neighbours": {"Sc1": "6 P (4 at 2.65 and 2 at 2.66 Å) [ScP₆ octahedron]", "Sc2": "6 P (2 at 2.64, 2 at 2.65 and 2 at 2.66 Å) [ScP₆ octahedron]", "Zr": "6 P at 2.65 Å, 2 Zr at 3.75 Å and 10 Sc at 3.76 Å [ZrP₆ octahedron]", "P1": "2 Zr at 2.65 Å and 4 Sc at 2.66 Å", "P2": "4 Sc (2 at 2.65 and 2 at 2.66 Å) and 2 Zr at 2.65 Å", "P3": "6 Sc (2 at 2.64 and 4 at 2.65 Å)"}, "shortest_distances_of_other_pairs_Å": {"Sc–Sc": 3.73}, "lowest_mixture_of_other_formulas": [{"formula": "Sc5ZrP6", "space_group": "C2/m", "share_of_atoms": 0.6, "formation_energy_eV_per_atom": -1.687, "structure_is_from": "Alexandria"}, {"formula": "Sc3ZrP4", "space_group": "Cmmm", "share_of_atoms": 0.4, "formation_energy_eV_per_atom": -1.676, "structure_is_from": "Alexandria"}], "energy_above_that_mixture_meV_per_atom": 2}, "structure": {"cell": {"a": 3.751, "b": 5.304, "c": 18.772}, "sites": [["Sc", "4i", 0, 0, 0.2004], ["Sc", "4i", 0, 0, 0.3991], ["Zr", "2a", 0, 0, 0], ["P", "2d", 0.5, 0, 0.5], ["P", "4j", 0.5, 0, 0.1], ["P", "4j", 0.5, 0, 0.3001]], "relaxed_in": "r²SCAN", "before_relaxation": {"source": "a calculated one from the Alexandria database", "space_group": "Immm", "cell": {"a": 3.745, "b": 5.3, "c": 18.785}, "sites": [["Sc", "4i", 0, 0, 0.2001], ["Sc", "4i", 0, 0, 0.3994], ["Zr", "2a", 0, 0, 0], ["P", "2d", 0.5, 0, 0.5], ["P", "4j", 0.5, 0, 0.1005], ["P", "4j", 0.5, 0, 0.3002]]}}, "notes_on_the_results": {"notes": ["Through its 6 P, Sc1 shares edges with 11 Sc and 1 Zr, and corners with 4 Sc (Sc–P–Sc 180°) and 2 Zr. Through its 6 P, Sc2 shares edges with 8 Sc and 4 Zr, and corners with 6 Sc (Sc–P–Sc 179 to 180°). Through its 6 P, Zr shares edges with 10 Sc and 2 Zr, and corners with 4 Sc and 2 Zr (Zr–P–Zr 180°).", "The relaxed crystal is itself among the listed phases, one from Alexandria.", "No lower state came from starting with parallel or opposed spins."]}, "run_times": {"relaxation_and_ground_state": ["The learned potential PET-MAD, first guess at the structure, which DFT may not use (10 atoms): 12 s on 4 vCPUs (Intel Xeon).", "r²SCAN single point, 9 runs (10 atoms): from 10 s (200 k-points, light settings) to 20 s (240 k-points, spin-polarised, light settings) on 4 vCPUs (AMD EPYC), summing to 2.1 min.", "r²SCAN single point, 4 runs (20 atoms, spin-polarised, light settings): from 16 s to 22 s (both of those: 120 k-points) on 16 vCPUs (AMD EPYC), summing to 73 s.", "r²SCAN relaxation (10 atoms, 240 k-points, 5 steps): 10 s on 16 vCPUs (AMD EPYC).", "r²SCAN single point with band energies (10 atoms, 288 k-points, bands at 216 k-points): 12 s on 16 vCPUs (AMD EPYC).", "Together these used 35 vCPU-minutes."]}}